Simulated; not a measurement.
{"formula": "PuZn3As3", "space_group": "R-3", "property": "relaxed structure and formation energy", "method": {"name": "r²SCAN", "program": "dft", "known_error": "On compounds of Pa to Cm in our tests, with or without rVV10, it missed over 50 measured formation enthalpies by 0.07 to 0.08 eV per atom and 147 volumes by 2.2% on average."}, "notes": ["A learned potential took the relaxation's first steps, and DFT finished it. No distortion of lower symmetry was looked for, except any that an order of spins or orbitals brings, so the crystal may be unstable against one.", "The values with spin–orbit coupling rest on a further run, with no atom moved and the spins started along c. All the others leave it out. With Pa to Cm we haven't tested the coupling's effect on the formation energy against measurement, and it can differ much between functionals and between programs.", "The hull is built from a list of measured and predicted phases of these elements, in the same method. Most of those were relaxed by a learned potential and then loosely by DFT, which in a few left the potential's cell as it was.", "In our tests the cohesive energies of Th to Cm missed by up to 1 eV per atom.", "The density takes Pu's mass number as 244.", "Our list of phases has no other structure of this formula, so none was compared.", "A partly filled 5f shell has several states in r²SCAN, and a calculation can end in one that is up to 0.1 eV per atom above the lowest, with another gap and another ranking of the magnetic orders.", "The moments on plutonium are the spins alone, without the orbital moment, which opposes the spin and is usually as large or larger. The real moments on plutonium, and their order, may be quite different, or they may vanish. With five 5f electrons plutonium's real moment is about 1 μB at most, and with six it is zero, so a larger spin here doesn't mean a larger real moment.", "Plutonium has no stable isotope, so this crystal is radioactive.", "Its gap is called direct or indirect in the zone of the magnetic cell, which is twice as large as the crystal's primitive cell and folds its bands.", "Its band edges weren't searched for again with spin–orbit coupling, so its gap with that may be too wide. Its two gaps alone don't show whether spin–orbit coupling has inverted the bands.", "r²SCAN can choose the wrong magnetic order, or give one to a crystal that really has none."], "caution": "Some of these results are doubtful; see the notes after them.", "values": {"formation_energy_eV_per_atom": -0.605, "energy_above_hull_meV_per_atom": 0, "cohesive_energy_eV_per_atom": 2.93, "band_gap_eV": 0.11, "gap_is_direct": false, "least_direct_gap_eV": 0.14, "density_g_per_cm3": 7.24, "volume_Å3_per_atom": 21.79, "magnetic_order": "antiferromagnetic", "kind_of_order_is_decided_in_this_method": true, "net_moment_μB_per_formula_unit": 0.0, "formation_energy_with_spin_orbit_eV_per_atom": -0.593, "band_gap_with_spin_orbit_eV": 0.2, "dimensions_of_bonding": 3, "is_polar": false, "nearest_neighbours_Å": {"Zn–As": 2.5, "Pu–As": 2.97}, "neighbours": {"Pu": "6 As at 2.97 Å and 6 Zn (3 at 3.45 and 3 at 3.47 Å) [PuAs₆ octahedron]", "Zn": "4 As (1 at 2.50, 2 at 2.51 and 1 at 2.61 Å), 3 Zn (2 at 3.00 and 1 at 3.05 Å) and 2 Pu at 3.45 and 3.47 Å [ZnAs₄ tetrahedron]", "As": "4 Zn (1 at 2.50, 2 at 2.51 and 1 at 2.61 Å) and 2 Pu at 2.97 Å"}, "lowest_mixture_of_other_formulas": [{"formula": "Zn3As2", "space_group": "I4_1/acd", "share_of_atoms": 0.714, "formation_energy_eV_per_atom": -0.221, "structure_is_from": "the Materials Project"}, {"formula": "PuAs", "space_group": "Fm-3m", "share_of_atoms": 0.286, "formation_energy_eV_per_atom": -1.414, "structure_is_from": "the Materials Project"}], "energy_above_that_mixture_meV_per_atom": -43}, "structure": {"cell": {"a": 7.161, "c": 20.614}, "sites": [["Pu", "6c", 0, 0, 0.1663], ["Zn", "18f", 0.002, 0.3361, 0.6219], ["As", "18f", 0.0012, 0.3318, 0.415]], "relaxed_in": "r²SCAN", "before_relaxation": {"source": "a calculated one from the Alexandria database", "space_group": "R-3", "cell": {"a": 7.208, "c": 20.406}, "sites": [["Pu", "6c", 0, 0, 0.1661], ["Zn", "18f", 0.0013, 0.3377, 0.6217], ["As", "18f", 0.0013, 0.3312, 0.4178]]}}, "notes_on_the_results": {"notes": ["Through its 6 As, Pu shares edges with 3 Pu and 6 Zn, and corners with 12 Zn. Through its 4 As, Zn shares edges with 2 Pu and 3 Zn, and corners with 4 Pu and 6 Zn (Zn–As–Zn 110 to 112°).", "The formation energy is relative to distorted δ-Pu (not its usual form, antiferromagnetic in r²SCAN, unlike the real metal), hcp Zn and black As (not its usual form).", "The relaxed crystal is itself among the listed phases, one from Alexandria.", "In its magnetic order, a distortion strains the crystal by up to 0.3% and shifts atoms by up to 0.03 Å, which is averaged out in the structure that is given.", "In r²SCAN, a gap as narrow as this crystal's is often half the real one, or less."]}, "run_times": {"relaxation_and_ground_state": ["The learned potential PET-OMat, first guess at the structure, which DFT may not use (14 atoms): 12 s on 4 vCPUs (AMD EPYC).", "r²SCAN single point (14 atoms, 50 k-points, spin-polarised): 5.8 min on 4 vCPUs (Intel Xeon).", "r²SCAN single point, 15 runs (spin-polarised): from 12 s (14 atoms, 128 k-points, light settings) to 18 min (28 atoms, 80 k-points) on 16 vCPUs, summing to 65 min.", "r²SCAN single point, 3 runs (28 atoms, spin-polarised): from 7.2 min (80 k-points) to 34 min (168 k-points) on 32 vCPUs (Intel Xeon), summing to 60 min.", "r²SCAN relaxation, with its SCF unconverged (14 atoms, 162 k-points, spin-polarised): 3.4 min on 16 vCPUs (Intel Xeon).", "r²SCAN relaxation, 5 runs (spin-polarised): from 5.5 min (14 atoms, 7×7×7 k-mesh, 6 steps) to 52 min (28 atoms, 80 k-points, 7 steps) on 16 vCPUs (Intel Xeon), summing to 2.0 h.", "r²SCAN relaxation (28 atoms, 80 k-points, spin-polarised, 6 steps): 32 min on 32 vCPUs (Intel Xeon).", "r²SCAN single point with band energies, 3 runs (28 atoms, spin-polarised): from 2.1 min (18 k-points, bands at 14 k-points) to 12 min (80 k-points, bands at 145 k-points) on 16 vCPUs (Intel Xeon), summing to 22 min.", "r²SCAN+SOC single point with band energies (28 atoms, 18 k-points, bands at 14 k-points): 38 min on 32 vCPUs (Intel Xeon).", "Together these used 126 vCPU-hours."]}}